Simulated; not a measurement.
{"formula": "MnSc2Se2S2", "space_group": "Cm", "property": "refractive index and optical absorption", "method": {"name": "r²SCAN by independent particles, moved to HSE06's gap, without excitons, local fields, phonons or spin–orbit coupling", "program": "dft", "known_error": "We have no test on magnets, and in our tests on 54 other crystals with direct gaps over 1.2 eV, it missed the refractive index measured below the gap by 3% on average."}, "notes": ["In a magnet one shift for all transitions is crude, and those within an ion's own shell, which colour many such crystals, are missing.", "The onsets share the error of HSE06's gap. In our tests on eight chalcogenides of divalent manganese, HSE06 missed the measured gap by 0.3 eV on average, and was about 1 eV too narrow in the one oxide.", "The remaining notes are on the crystal's structure and ground state.", "r²SCAN can choose the wrong magnetic order, or give one to a crystal that really has none."], "caution": "Some of these results are doubtful; see the notes after them.", "structure": {"cell": {"a": 13.877, "b": 3.757, "c": 6.545, "beta": 117.58}, "sites": [["Mn", "2a", 0, 0, 0], ["Sc", "2a", 0.262, 0, 0.3071], ["Sc", "2a", 0.7312, 0, 0.7543], ["Se", "2a", 0.1135, 0, 0.4644], ["Se", "2a", 0.369, 0, 0.053], ["S", "2a", 0.6335, 0, 0.0099], ["S", "2a", 0.867, 0, 0.5789]], "relaxed_in": "r²SCAN", "starting_structure": "a calculated one, made by putting other elements into a structure from the Materials Project or the Crystallography Open Database and relaxing it with the learned potential PET-OMat"}, "values": {"refractive_index_at_long_wavelengths": 2.76, "electronic_permittivity": 7.6, "refractive_index_at_589_nm": 3.2, "refractive_index_at_589_nm_by_polarisation": {"at 31° from c": 3.07, "along b": 3.17, "at 59° from a": 3.34}, "birefringence_at_long_wavelengths": 0.075, "birefringence_at_589_nm": 0.263, "abbe_number": null, "onset_of_direct_absorption_at_1_per_μm_eV": 2.1, "onset_above_band_gap_eV": 0.33, "onset_of_direct_absorption_at_10_per_μm_eV": 2.69, "direct_absorption_at_589_nm_per_μm": 1.0, "efficiency_of_an_ideal_solar_cell_0.5_μm_thick_by_direct_absorption_percent": 17.9}, "ground_state": {"method": "r²SCAN", "program": "dft", "energy_above_hull_meV_per_atom": 32, "magnetic_order": "antiferromagnetic"}, "notes_on_the_results": {"notes": ["Every transition is moved up by 0.70 eV, which makes the least direct gap 1.77 eV, as in HSE06. That is also its band gap.", "The transition across r²SCAN's least direct gap is forbidden or nearly so: its Kane energy 2|p|²/m is under 0.01 eV. The first transition at that point whose mean Kane energy is 1 eV or more lies 0.84 eV higher.", "Direct absorption that is under 1 per μm, but can still matter in a thick piece, begins at the least direct gap of 1.77 eV.", "Some polarisation reaches 1 per μm at 2.04 eV, and at 2.26 eV all of them do, a spread of 0.23 eV. The first polarisation lies at 41° from a and the last at 27° from c, 76° apart.", "Up to 9 eV, the mean ε₂, smoothed, has peaks of 8.3 at 3.6 eV and 8.9 at 5.5 eV.", "Light of 589 nm lies above the direct gap, so the index there is the real part of a complex one, which we haven't tested and which can change fast with the wavelength. The mean index rises by 0.3476 from 656 to 486 nm, for an Abbe number of 6.3, which doesn't count, since the crystal absorbs at or near those wavelengths.", "Sunlight (AM1.5G) offers 20.4 mA/cm² above the band gap of 1.77 eV, of which a film 500 nm thick on a mirror, with no reflection at its front, absorbs 13.3. With only the radiative loss of a perfect absorber with that gap, a film's efficiency would be 17.9%.", "The remaining notes are on the crystal's structure and ground state.", "Without a U, the gap in r²SCAN of a compound with moments on an open d shell can be several times too narrow."]}, "run_times": {"this_property": ["HSE06 single point with band energies (14 atoms, 30 k-points, bands at 6 k-points, spin-polarised): 75 s on 16 vCPUs (AMD EPYC).", "r²SCAN single point with independent-particle optics, 2 runs (14 atoms, 120 k-points, spin-polarised): 45 s (1 k-point for the optics, 51 empty bands) and 32 min (88 empty bands) on 16 vCPUs (AMD EPYC).", "Together these used 8.9 vCPU-hours."]}}